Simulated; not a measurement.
{"formula": "NiPdF6", "space_group": "Fm-3m", "property": "refractive index and optical absorption", "method": {"name": "r²SCAN+U by independent particles, moved to HSE06's gap, without excitons, local fields, phonons or spin–orbit coupling", "program": "dft", "known_error": "We have no test on magnets, and in our tests on 54 other crystals with direct gaps over 1.2 eV, it missed the refractive index measured below the gap by 3% on average."}, "notes": ["In a magnet one shift for all transitions is crude, and those within an ion's own shell, which colour many such crystals, are missing. Its magnetic order, with its orbitals, has less symmetry than the given structure, and so adds to any difference between polarisations. Domains, or warmth, would average that part out.", "The onsets share the error of HSE06's gap. In our tests on 44 magnetic insulators of 3d metals, HSE06 missed the measured gap, mostly an edge of absorption, by 0.7 eV on average, and was usually too wide.", "The remaining notes are on the crystal's structure and ground state.", "In our tests on five chlorides and bromides, the gap in r²SCAN with a U was up to 1.5 eV too narrow. We have tested no fluoride, whose gap may be several eV too narrow.", "r²SCAN+U can choose the wrong magnetic order, or give one to a crystal that really has none."], "caution": "Some of these results are doubtful; see the notes after them.", "values": {"refractive_index_at_long_wavelengths": 1.8, "electronic_permittivity": 3.24, "refractive_index_at_589_nm": 1.89, "abbe_number": 12, "onset_of_direct_absorption_at_1_per_μm_eV": 3.19, "onset_above_band_gap_eV": 0.28, "onset_of_direct_absorption_at_10_per_μm_eV": 4.07, "direct_absorption_at_589_nm_per_μm": 0, "efficiency_of_an_ideal_solar_cell_0.5_μm_thick_by_direct_absorption_percent": 2.7}, "structure": {"cell": {"a": 7.767}, "sites": [["Ni", "4a", 0, 0, 0], ["Pd", "4b", 0.5, 0.5, 0.5], ["F", "24e", 0.2537, 0, 0]], "relaxed_in": "r²SCAN+U (U = 2.4 eV on Ni)", "starting_structure": "a calculated one from the Alexandria database"}, "ground_state": {"method": "r²SCAN+U", "program": "dft", "energy_above_hull_meV_per_atom": 91, "magnetic_order": "antiferromagnetic"}, "notes_on_the_results": {"notes": ["Every transition is moved up by 1.24 eV, which makes the least direct gap 2.91 eV, as in HSE06. That is also its band gap, to within 0.02 eV.", "The transition across r²SCAN+U's least direct gap is forbidden or nearly so: its Kane energy 2|p|²/m is under 0.01 eV. The first transition at that point whose mean Kane energy is 1 eV or more lies 1.80 eV higher.", "Some polarisation reaches 1 per μm at 3.18 eV, and at 3.32 eV all of them do, a spread of 0.14 eV. In between, the strongest absorption falls back to 1.4 per μm, at 3.31 eV.", "Up to 10 eV, the mean ε₂, smoothed by 0.1 eV, has peaks of 9.8 at 4.7 eV, 3.8 at 6.9 eV and 4.3 at 7.9 eV.", "Sunlight (AM1.5G) offers 2.4 mA/cm² above the band gap of 2.90 eV, of which a film 500 nm thick on a mirror, with no reflection at its front, absorbs 1.2. With only the radiative loss of a perfect absorber with that gap, a film's efficiency would be 2.7%.", "The order of its spins splits polarisations that the given structure makes alike, so the spread of the onsets is unsure, and the birefringence may owe something to that order.", "The remaining notes are on the crystal's structure and ground state.", "The crystal lies 91 meV per atom above another structure of this formula, one built by analogy with a form of NiPtF₆, in space group R-3."]}, "run_times": {"this_property": ["HSE06 single point with band energies (16 atoms, 32 k-points, bands at 1 k-point, spin-polarised): 28 s on 16 vCPUs (AMD EPYC).", "r²SCAN+U single point with independent-particle optics (16 atoms, 196 k-points, 148 bands, k·p interpolation between the k-points, spin-polarised): 32 s on 16 vCPUs (AMD EPYC).", "r²SCAN+U single point with independent-particle optics (16 atoms, 196 k-points, 1 k-point for the optics, 44 empty bands, spin-polarised): 29 s on 16 vCPUs (AMD EPYC).", "Together these used 24 vCPU-minutes."]}}